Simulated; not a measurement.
{"formula": "NaAgGaCl5", "space_group": "C2/c", "property": "electric field gradients and quadrupole couplings", "method": {"name": "r²SCAN+rVV10", "program": "dft", "known_error": "In our tests on 74 crystals, 83 quadrupole couplings of various elements lay typically 10% from the measured ones, and within 25% four times in five, though small ones can be far off."}, "notes": ["The gradients are for atoms at rest. Vzz is the tensor's principal value of largest size. A coupling is the size of eQVzz/h, for the isotope's tabulated quadrupole moment Q (Stone, IAEA, INDC(NDS)-0833, 2021). A site's number counts its element's sites in the structure's order.", "The remaining notes are on the crystal's structure and ground state.", "r²SCAN+rVV10 puts Cu's and Ag's filled d levels too high, so such a compound's gap is typically 1 to 2 eV too narrow, and can close."], "structure": {"cell": {"a": 9.306, "b": 10.641, "c": 9.341, "beta": 115.98}, "sites": [["Na", "4a", 0, 0, 0], ["Ag", "4e", 0, 0.3359, 0.25], ["Ga", "4e", 0, 0.6598, 0.25], ["Cl", "4e", 0, 0.1086, 0.25], ["Cl", "8f", 0.1309, 0.2263, 0.6547], ["Cl", "8f", 0.1614, 0.4694, 0.9357]], "relaxed_in": "r²SCAN+rVV10", "starting_structure": "a calculated one from the Alexandria database"}, "values": {"sites": {"Na": {"Vzz_1e21_V_per_m2": -1.62, "asymmetry": 0.45, "isotope": "23Na", "quadrupole_coupling_size_MHz": 4.07, "highest_NQR_line_MHz": 2.1}, "Ag": {"Vzz_1e21_V_per_m2": -12.3, "asymmetry": 0.69}, "Ga": {"Vzz_1e21_V_per_m2": 2.49, "asymmetry": 0.43, "isotope": "69Ga", "quadrupole_coupling_size_MHz": 10.3, "highest_NQR_line_MHz": 5.3}, "Cl1": {"Vzz_1e21_V_per_m2": 9.83, "asymmetry": 0.49, "Vzz_axis": "along b (towards a neighbouring Ag)", "isotope": "35Cl", "quadrupole_coupling_size_MHz": 19.4, "highest_NQR_line_MHz": 10.1}, "Cl2": {"Vzz_1e21_V_per_m2": 17.9, "asymmetry": 0.1, "Vzz_axis": "towards a neighbouring Ga", "isotope": "35Cl", "quadrupole_coupling_size_MHz": 35.4, "highest_NQR_line_MHz": 17.7}, "Cl3": {"Vzz_1e21_V_per_m2": 14.0, "asymmetry": 0.51, "Vzz_axis": "towards a neighbouring Ga", "isotope": "35Cl", "quadrupole_coupling_size_MHz": 27.7, "highest_NQR_line_MHz": 14.4}}}, "ground_state": {"method": "r²SCAN+rVV10", "program": "dft", "energy_above_hull_meV_per_atom": 67, "magnetic_order": "none"}, "notes_on_the_results": {"notes": ["By Löwdin's projections, Cl1's p orbital along the axis of Vzz holds 1.81 electrons, and the two across it 1.95 each on average; Cl2's p orbital along the axis of Vzz holds 1.62 electrons, and the two across it 1.91 each on average; Cl3's p orbital along the axis of Vzz holds 1.64 electrons, and the two across it 1.90 each on average. These counts move charge from anions to cations, so they compare only between sites with like neighbours, and to about 0.03 electron. In our tests such counts followed large changes of a gradient, but not always those of about 10%."]}, "run_times": {"this_property": ["r²SCAN+rVV10 single point with electric field gradients (16 atoms, 96 k-points): 38 s on 16 vCPUs (Intel Xeon).", "r²SCAN+rVV10 single point (16 atoms, 96 k-points): 8 s on 16 vCPUs (AMD EPYC).", "Together these used 12 vCPU-minutes."]}}